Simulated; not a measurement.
{"formula": "Re6RhPt", "space_group": "P-6m2", "property": "electric field gradients and quadrupole couplings", "method": {"name": "r²SCAN", "program": "dft", "known_error": "These runs use's own PAW data, which differ from the ground state's."}, "notes": ["The gradients are for atoms at rest. Vzz is the tensor's principal value of largest size. A coupling is the size of eQVzz/h, for the isotope's tabulated quadrupole moment Q (Stone, IAEA, INDC(NDS)-0833, 2021). A site's number counts its element's sites in the structure's order.", "Spin–orbit coupling is left out, which can move the gradients at and beside Re and Pt. In our tests it moved some heavy elements' by next to nothing, and Bi's in Bi₂Se₃ by over half.", "We haven't compared a gradient at Pt with measurement, so the known error doesn't cover it."], "caution": "Some of these results are doubtful; see the notes after them.", "structure": {"cell": {"a": 5.532, "c": 4.387}, "sites": [["Re", "3j", 0.5073, 0.4927, 0], ["Re", "3k", 0.8269, 0.1731, 0.5], ["Rh", "1a", 0, 0, 0], ["Pt", "1d", "1/3", "2/3", 0.5]], "relaxed_in": "r²SCAN", "starting_structure": "a calculated one from the Open Quantum Materials Database"}, "values": {"sites": {"Re1": {"Vzz_1e21_V_per_m2": -10.5, "asymmetry": 0.86, "Vzz_axis": "along c", "isotope": "187Re", "quadrupole_coupling_size_MHz": 491, "highest_NQR_line_MHz": 133}, "Re2": {"Vzz_1e21_V_per_m2": 13.2, "asymmetry": 0.86, "Vzz_axis": "at right angles to c (towards a neighbouring Pt)", "isotope": "187Re", "quadrupole_coupling_size_MHz": 621, "highest_NQR_line_MHz": 168}, "Rh": {"Vzz_1e21_V_per_m2": -2.7, "asymmetry": 0.0}, "Pt": {"Vzz_1e21_V_per_m2": -5.12, "asymmetry": 0.0}}}, "ground_state": {"method": "r²SCAN", "program": "dft", "energy_above_hull_meV_per_atom": 0, "magnetic_order": "none"}, "notes_on_the_results": {"notes": ["By Löwdin's projections in the DFT code, Re1's d orbitals hold 5.95 electrons, and dxy + dx²−y² − (dxz + dyz)/2 − dz² is 0.00, with z along the axis of Vzz; Re2's d orbitals hold 5.95 electrons, and dxy + dx²−y² − (dxz + dyz)/2 − dz² is +0.04, with z along the axis of Vzz. These counts move charge from anions to cations, so they compare only between sites with like neighbours, and to about 0.03 electron. A positive imbalance makes Vzz more positive, but uneven p orbitals, which aren't counted, often outweigh it.", "The gradient at Pt is what is left of large parts that cancel.", "At Rh and Pt, a coarser mesh of k-points may change the gradient by up to a quarter, or by 0.04 × 10²¹ V/m² where it is small.", "Where the asymmetry is near 1, Vzz's sign and axis say little."]}, "run_times": {"this_property": ["r²SCAN single point with electric field gradients (8 atoms, 4,275 k-points): 2.3 min on 4 vCPUs (Intel Xeon).", "r²SCAN single point with electric field gradients on a coarser k-mesh as a check (8 atoms, 2,160 k-points): 95 s on 4 vCPUs (Intel Xeon).", "r²SCAN single point (8 atoms, 891 k-points): 31 s on 4 vCPUs (Intel Xeon).", "Together these used 17 vCPU-minutes."]}}